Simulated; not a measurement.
{"material": "amorphous ZrO₂", "defect": "Os in place of Zr", "method": "These results are calculated by density functional theory, in the hybrid HSE06 unless a key names another functional. The film is modelled by 6 periodic cells, with no surface, which were chosen from 12 for a low energy and a wide gap. First the learned potential PET-MAD-S 1.6 quenched them from the melt at about 70 K/ps, with springs to keep hot anions from pairing. r²SCAN then aged each by keeping whichever of over 100 local disturbances lowered it, and r²SCAN+rVV10 relaxed it to zero stress. Plain r²SCAN then relaxed its atoms once more. Each site is a random Zr atom of a cell. The film only relaxes about the defect, and isn't melted or annealed with it, so an impurity that was there during growth may be bonded otherwise. Our plane-wave PAW DFT code relaxed each charge at fixed volume and spin, first in r²SCAN (500 eV) from distorted starts and from the neighbouring charges' structures, and then in HSE06 (450 eV) from the best of those, at Γ. Spin–orbit coupling and zero-point motion are left out. Charged cells have Kumagai and Oba's correction, and vertical levels that of Gake et al., both in our own code, with the film's dielectric constants from perturbation theory in r²SCAN, at Γ in one to three of its cells.", "known_error": "In our tests, mostly on vacancies, H and main-group guests in oxides and nitrides, a site's thermodynamic level in HSE06 moved by 0.05 eV in VASP at the same structures (root mean square), by 0.2 in a cell four times as large, and by 0.2 with 60% more starts, which moved a mean of six sites by 0.1. Most hardly moved, and a few by 1 eV or more. Those starts moved HSE06's vertical levels by 0.4 eV, and formation energies in both HSE06 and r²SCAN by 0.2, apart from two sites in Si₃N₄. Where we compared them, HSE06's gaps of such cells lay from about 1.5 eV under measured ones (SiO₂ and AlN) to about 1 over (Nb₂O₅), so whether a level near an edge is in a real film's gap isn't settled.", "check_against_measurements": "In HSE06, eleven vertical levels in amorphous oxides were 0.9 eV from measured absorption, photoemission and detrapping energies (root mean square), which misses our bar of 0.6, though an absorption also has the attraction that these leave out. The error in a change was 1.2 eV, against 2.1 for predicting none. HSE06's thermodynamic levels in two silicate glasses failed against redox potentials in melts: under 80% of pairs were in order, and changes were worse than predicting none. A melt compensates each charge and these cells don't, and the errors follow the defect's charge, by about 1 eV for each unit.", "definitions": "A level is the Fermi level at which two relaxed charges are equal in energy, whatever barrier lies between them. A vertical level keeps the atoms of its first charge, and has no attraction between electron and hole. Each method's edges are its own highest filled and lowest empty levels of the same cell with nothing added. They can be tail states, and they and the film's own traps can lie on the miscoordinated atoms that a fast quench leaves. U is the level at which a charge gains an electron less that at which it loses one. It is given only at sites where every carrier is on or beside the defect, and the spin on the Os changes in both steps with no bond between anions made or broken, so its mean needn't be the difference of the mean levels. A carrier counts as spread if under about half of it lies in a sphere of 15 atoms' volume. So small a cell can't hold a shallow, hydrogen-like state. A state with no unpaired electron is spin-restricted. Each method has its own state of each charge, which is the lowest that it found, except that one with a spread carrier has to be 0.7 eV lower to count, and one with a carrier trapped elsewhere 0.5 eV. Charges that weren't tried can be lower, as the film itself can trap further carriers. A bond is any contact within 0.45 Å of the covalent radii's sum that no third atom bridges at over 80°. Formation energies have the Fermi level at the method's own valence edge, and exchange atoms with hcp Os and ω-Zr. They leave out what the glass itself gained, where undoing the defect shows a gain. If the Os held all the change, its formal valence would be the charge plus 4. An atom's spin or share is that in its Voronoi cell.", "charges_tried": ["+2", "+1", "0", "−1", "−2"], "site": "3 of 6", "place_angstrom": [1.49, 9.95, 1.99], "bonds_of_the_Zr_that_was_there_in_r2scan": "O at 2.06, O at 2.10, O at 2.14, O at 2.14, O at 2.18, O at 2.19, O at 2.43 Å", "the_host_cells_atoms_by_number_of_bonds_in_r2scan": {"O": {"2": 2, "3": 44, "4": 26}, "Zr": {"5": 1, "6": 14, "7": 17, "8": 4}}, "structure_before_relaxing_made_from_the_r2scan_host": {"lattice_angstrom": [[10.934, -0.122, 0.162], [-0.114, 11.28, 0.072], [0.161, 0.07, 10.862]], "positions_angstrom": {"O1": [3.13, 9.31, 3.2], "O2": [2.6, 5.38, 9.8], "O3": [5.47, 4.79, 5.38], "O4": [10.8, 6.61, 10.31], "O5": [4.55, 7.03, 3.26], "O6": [2.62, 10.76, 8.12], "O7": [4.6, 0.75, 9.43], "O8": [3.43, 4.46, 2.07], "O9": [6.38, 7.21, 7.99], "O10": [10.29, 1.44, 11.53], "O11": [7.09, 6.42, 3.68], "O12": [6.81, 1.28, 4.74], "O13": [9.45, -0.11, 6.65], "O14": [0.7, 9.49, 3.93], "O15": [7.52, 9.7, 7.96], "O16": [8.4, 7.69, 9.93], "O17": [2.09, 2.19, 8.44], "O18": [2.09, 0.56, 2.9], "O19": [9.95, 2.79, 7.47], "O20": [8.09, 10.7, 4.19], "O21": [4.83, 9.09, 8.9], "O22": [7.8, 10.85, 10.19], "O23": [1.36, 7.56, 6.01], "O24": [4.35, 2.72, 0.36], "O25": [3.5, 4.63, 7.32], "O26": [9.49, 7.07, 3.08], "O27": [10.01, 9.75, 10.71], "O28": [7.24, 2.45, 10.12], "O29": [2.85, 8.97, 0.73], "O30": [9.56, 6.37, 6.43], "O31": [8.59, 5.69, 1.14], "O32": [11.3, 3.45, 9.98], "O33": [6.01, 9.33, 2.89], "O34": [0.92, 5.54, 1.14], "O35": [10.4, 11.09, 2.65], "O36": [4.42, 11.37, 4.52], "O37": [10.81, 5.21, 4.39], "O38": [1.76, 3.09, 3.58], "O39": [4.76, 0.81, 1.92], "O40": [8.69, 3.93, 5.16], "O41": [4.44, 7.04, 6.27], "O42": [0.84, 10.7, 6.16], "O43": [-0.87, 3.77, 2.12], "O44": [10.79, 1.36, 4.8], "O45": [3.03, 5.32, 4.55], "O46": [4.48, 3.01, 3.83], "O47": [6.97, 3.86, 3.37], "O48": [7.43, 1.69, 7.17], "O49": [7.08, 4.29, 7.31], "O50": [3.61, 6.7, 0.73], "O51": [1.58, 7.08, 3.39], "O52": [0.49, 8.33, 1.2], "O53": [8.52, -2.15, 1.88], "O54": [2.6, 1.38, 5.91], "O55": [9.32, 8.7, 5.12], "O56": [7.27, 0.68, 1.59], "O57": [3.28, 9.25, 5.98], "O58": [-0.09, 0.63, 8.6], "O59": [2.0, -0.06, 10.96], "O60": [5.85, 5.12, 1.22], "O61": [8.75, 4.98, 9.45], "O62": [4.89, 2.57, 6.55], "O63": [2.16, 8.43, 9.18], "O64": [5.61, 5.13, 9.49], "O65": [1.75, 2.48, 11.95], "O66": [5.15, 10.12, 0.27], "O67": [11.18, 5.35, 8.0], "O68": [6.61, 9.12, 5.47], "O69": [5.36, 10.92, 7.0], "O70": [6.27, 7.72, 11.27], "O71": [10.48, 8.63, 8.12], "O72": [1.26, 3.57, 6.27], "Zr73": [6.75, 3.14, 5.47], "Zr74": [9.7, 6.71, 8.46], "Zr75": [10.09, 10.6, 4.74], "Zr76": [8.11, 3.04, 8.47], "Zr77": [9.52, 7.8, 0.93], "Zr78": [0.22, 1.96, 2.57], "Zr79": [1.01, 1.56, 10.16], "Zr80": [1.61, 5.07, 3.0], "Zr81": [6.15, 0.06, 3.25], "Zr82": [8.96, -0.27, 1.03], "Zr83": [0.53, 1.47, 6.7], "Zr84": [10.26, 4.59, 0.39], "Zr85": [1.77, 4.26, 8.33], "Zr86": [3.31, 3.48, 5.48], "Zr87": [4.24, 4.82, 10.97], "Zr88": [5.41, 5.53, 7.36], "Zr89": [6.99, 5.89, -0.26], "Zr90": [7.69, 8.39, 3.82], "Zr91": [8.64, 5.02, 3.35], "Zr92": [4.13, 0.97, 7.46], "Zr93": [3.44, 10.21, 9.93], "Zr94": [5.26, 5.06, 3.3], "Zr95": [5.36, 8.72, 6.94], "Zr96": [4.59, 8.38, 1.72], "Zr97": [3.38, 2.28, 2.22], "Zr98": [1.96, 7.23, 10.82], "Zr99": [10.34, 4.45, 6.24], "Zr100": [7.32, 11.15, 6.26], "Zr101": [2.62, 10.86, 4.73], "Zr102": [10.79, 7.36, 4.73], "Zr103": [9.37, 10.25, 8.75], "Zr104": [3.12, 7.51, 4.69], "Zr105": [1.57, 9.12, 7.35], "Zr106": [6.62, 9.15, 9.83], "Zr107": [5.93, 1.19, 10.98], "Os108": [1.49, 9.95, 1.99]}}, "gap_in_hse06_ev": 5.15, "gap_in_r2scan_ev": 3.99, "levels": [{"charges": "+2/+1", "above_valence_edge_in_hse06_ev": 1.4, "below_conduction_edge_in_hse06_ev": 3.74, "above_valence_edge_in_r2scan_ev": 0.95}, {"charges": "+1/0", "above_valence_edge_in_hse06_ev": 2.12, "below_conduction_edge_in_hse06_ev": 3.02, "above_valence_edge_in_r2scan_ev": 1.51}, {"charges": "0/−1", "above_valence_edge_in_hse06_ev": 2.97, "below_conduction_edge_in_hse06_ev": 2.18, "above_valence_edge_in_r2scan_ev": 2.33}, {"charges": "−1/−2", "above_valence_edge_in_hse06_ev": 3.78, "below_conduction_edge_in_hse06_ev": 1.36, "above_valence_edge_in_r2scan_ev": 2.99}], "vertical_levels": [{"from_charge": "+2", "to_charge": "+1", "above_valence_edge_in_hse06_ev": 2.5, "below_conduction_edge_in_hse06_ev": 2.65}, {"from_charge": "+1", "to_charge": "+2", "above_valence_edge_in_hse06_ev": 0.04, "below_conduction_edge_in_hse06_ev": 5.1}, {"from_charge": "+1", "to_charge": "0", "above_valence_edge_in_hse06_ev": 3.06, "below_conduction_edge_in_hse06_ev": 2.08}, {"from_charge": "0", "to_charge": "+1", "above_valence_edge_in_hse06_ev": 1.21, "below_conduction_edge_in_hse06_ev": 3.94}, {"from_charge": "0", "to_charge": "−1", "above_valence_edge_in_hse06_ev": 3.91, "below_conduction_edge_in_hse06_ev": 1.23}, {"from_charge": "−1", "to_charge": "0", "above_valence_edge_in_hse06_ev": 2.04, "below_conduction_edge_in_hse06_ev": 3.1}, {"from_charge": "−1", "to_charge": "−2", "above_valence_edge_in_hse06_ev": 4.64, "below_conduction_edge_in_hse06_ev": 0.5}, {"from_charge": "−2", "to_charge": "−1", "above_valence_edge_in_hse06_ev": 2.87, "below_conduction_edge_in_hse06_ev": 2.27}], "u_by_charge_in_hse06_ev": {"+1": 0.72, "0": 0.84, "−1": 0.82}, "states_in_hse06": [{"charge": "+2", "unpaired_electrons": 2, "carriers": "on or beside the defect", "lowest_of_the_charges_tried_at_fermi_levels": "below 1.40 eV", "formation_energy_in_r2scan_ev": 6.88, "correction_included_in_hse06_ev": 0.26, "bonds_of_the_added_Os": "O at 1.93, O at 1.93, O at 1.97, O at 1.98, O at 2.03, O at 2.04, O at 2.05 Å", "atoms_with_most_spin": [{"atom": "Os108", "spin": 1.3}, {"atom": "O52", "spin": 0.17, "from_the_added_atom_angstrom": 1.9, "bonds": "Os at 1.93, Zr at 2.06, Zr at 2.27 Å"}, {"atom": "O59", "spin": 0.13, "from_the_added_atom_angstrom": 2.0, "bonds": "Os at 1.97, Zr at 2.16, Zr at 2.31 Å"}, {"atom": "O1", "spin": 0.13, "from_the_added_atom_angstrom": 1.9, "bonds": "Os at 1.93, Zr at 2.27, Zr at 2.35, Zr at 2.66 Å"}], "other_minima": [{"uncorrected_energy_over_this_in_hse06_ev": 0.35, "unpaired_electrons": 0}], "unpaired_electrons_tried_in_either_method": [0, 2], "starts": {"HSE06": 2, "r²SCAN": 14}, "largest_force_ev_per_angstrom": 0.022, "relaxed_positions_of_atoms_that_moved_over_0.15_angstrom": {"O1": [3.03, 9.46, 3.02], "O9": [6.44, 7.27, 7.79], "O12": [6.98, 1.2, 4.75], "O14": [0.84, 9.56, 3.87], "O20": [8.36, 10.68, 3.53], "O35": [10.72, 10.85, 2.47], "O44": [10.84, 1.28, 4.67], "O52": [0.57, 8.49, 1.31], "O53": [8.32, -2.37, 1.66], "O59": [1.89, -0.2, 11.07], "O68": [6.69, 9.41, 5.38], "Zr82": [8.88, -0.38, 1.21], "Zr100": [7.29, 11.25, 6.45]}}, {"charge": "+1", "unpaired_electrons": 3, "carriers": "on or beside the defect", "lowest_of_the_charges_tried_at_fermi_levels": "above 1.40 eV and below 2.12 eV", "formation_energy_in_r2scan_ev": 7.82, "correction_included_in_hse06_ev": 0.07, "bonds_of_the_added_Os": "O at 1.95, O at 1.95, O at 1.96, O at 1.98, O at 1.98, O at 2.02 Å", "atoms_with_most_spin": [{"atom": "Os108", "spin": 2.08}, {"atom": "O18", "spin": 0.17, "from_the_added_atom_angstrom": 2.0, "bonds": "Os at 1.95, Zr at 2.18, Zr at 2.34, Zr at 2.62 Å"}, {"atom": "O59", "spin": 0.17, "from_the_added_atom_angstrom": 2.0, "bonds": "Os at 1.96, Zr at 2.11, Zr at 2.24 Å"}, {"atom": "O52", "spin": 0.14, "from_the_added_atom_angstrom": 2.0, "bonds": "Os at 1.95, Zr at 2.02, Zr at 2.18 Å"}], "other_minima": [{"uncorrected_energy_over_this_in_hse06_ev": 0.32, "unpaired_electrons": 1}], "unpaired_electrons_tried_in_either_method": [1, 3], "starts": {"HSE06": 2, "r²SCAN": 13}, "largest_force_ev_per_angstrom": 0.04, "relaxed_positions_of_atoms_that_moved_over_0.15_angstrom": {"O1": [3.41, 9.08, 3.55], "O14": [0.81, 9.55, 3.71], "O18": [2.16, 0.36, 2.73], "O29": [2.72, 9.16, 1.07], "O38": [1.7, 3.03, 3.45], "O52": [0.42, 8.5, 1.19], "O57": [3.31, 9.25, 6.15], "O59": [1.75, -0.17, 10.93], "Zr96": [4.56, 8.4, 1.87], "Zr101": [2.68, 10.68, 4.65], "Os108": [1.2, 10.15, 1.87]}}, {"charge": "0", "unpaired_electrons": 2, "carriers": "on or beside the defect", "lowest_of_the_charges_tried_at_fermi_levels": "above 2.12 eV and below 2.97 eV", "formation_energy_in_r2scan_ev": 9.34, "bonds_of_the_added_Os": "O at 1.97, O at 1.99, O at 1.99, O at 2.05, O at 2.09, O at 2.11 Å", "atoms_with_most_spin": [{"atom": "Os108", "spin": 1.49}, {"atom": "O59", "spin": 0.15, "from_the_added_atom_angstrom": 2.0, "bonds": "Os at 1.97, Zr at 2.09, Zr at 2.21 Å"}, {"atom": "O14", "spin": 0.12, "from_the_added_atom_angstrom": 2.0, "bonds": "Os at 1.99, Zr at 2.16, Zr at 2.38, Zr at 2.39 Å"}], "other_minima": [{"uncorrected_energy_over_this_in_hse06_ev": 0.49, "unpaired_electrons": 0}, {"uncorrected_energy_over_this_in_hse06_ev": 0.9, "unpaired_electrons": 4}], "unpaired_electrons_tried_in_either_method": [0, 2, 4], "starts": {"HSE06": 4, "r²SCAN": 15}, "largest_force_ev_per_angstrom": 0.02, "relaxed_positions_of_atoms_that_moved_over_0.15_angstrom": {"O1": [3.4, 9.08, 3.53], "O14": [0.77, 9.53, 3.69], "O29": [2.71, 9.11, 1.0], "O59": [1.79, -0.14, 10.92], "Zr101": [2.64, 10.69, 4.58], "Os108": [1.16, 10.15, 1.84]}}, {"charge": "−1", "unpaired_electrons": 1, "carriers": "on or beside the defect", "lowest_of_the_charges_tried_at_fermi_levels": "above 2.97 eV and below 3.78 eV", "formation_energy_in_r2scan_ev": 11.67, "correction_included_in_hse06_ev": 0.07, "bonds_of_the_added_Os": "O at 2.02, O at 2.04, O at 2.06, O at 2.08, O at 2.12, O at 2.18 Å", "atoms_with_most_spin": [{"atom": "Os108", "spin": 0.78}], "other_minima": [{"uncorrected_energy_over_this_in_hse06_ev": 0.66, "unpaired_electrons": 3}], "unpaired_electrons_tried_in_either_method": [1, 3, 5], "starts": {"HSE06": 2, "r²SCAN": 15}, "largest_force_ev_per_angstrom": 0.017, "relaxed_positions_of_atoms_that_moved_over_0.15_angstrom": {"O1": [3.42, 9.07, 3.52], "O14": [0.76, 9.57, 3.69], "O23": [1.32, 7.65, 5.85], "O29": [2.73, 9.1, 0.95], "O30": [9.27, 6.18, 6.68], "O36": [4.34, 11.42, 4.38], "O51": [1.73, 7.04, 3.24], "O52": [0.43, 8.48, 1.11], "O55": [9.44, 8.66, 5.01], "O59": [1.91, -0.06, 10.8], "Zr101": [2.62, 10.66, 4.54], "Zr102": [10.98, 7.49, 4.38], "Os108": [1.14, 10.24, 1.78]}}, {"charge": "−2", "unpaired_electrons": 0, "carriers": "on or beside the defect", "lowest_of_the_charges_tried_at_fermi_levels": "above 3.78 eV", "formation_energy_in_r2scan_ev": 14.66, "correction_included_in_hse06_ev": 0.28, "bonds_of_the_added_Os": "O at 2.09, O at 2.12, O at 2.12, O at 2.14, O at 2.18, O at 2.19 Å", "other_minima": [{"uncorrected_energy_over_this_in_hse06_ev": 0.69, "unpaired_electrons": 2}], "unpaired_electrons_tried_in_either_method": [0, 2, 4], "starts": {"HSE06": 2, "r²SCAN": 13}, "largest_force_ev_per_angstrom": 0.016, "relaxed_positions_of_atoms_that_moved_over_0.15_angstrom": {"O1": [3.41, 9.02, 3.5], "O5": [4.61, 6.89, 3.24], "O14": [0.68, 9.49, 3.75], "O29": [2.75, 9.11, 0.95], "O30": [9.35, 6.24, 6.62], "O35": [10.27, 11.14, 2.74], "O36": [4.32, 11.36, 4.35], "O52": [0.44, 8.46, 1.11], "O59": [1.97, -0.02, 10.77], "Zr98": [1.93, 7.34, 10.93], "Zr101": [2.56, 10.63, 4.42], "Zr102": [10.92, 7.46, 4.49], "Os108": [1.15, 10.28, 1.85]}}]}